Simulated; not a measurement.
{"formula": "Y2Cu2O5", "space_group": "Pnma", "property": "vacancy", "of": {"defect": "Y vacancy", "charge": 0}, "method": {"name": "r²SCAN supercell, relaxed in a fixed cell", "program": "dft", "known_error": "In 25 pure metals the vacancy's energy was 0.3 eV from the measured one on average and up to 1.1 eV off, and five vacancies other than O's in compounds with a gap were 0.2 to 1.1 eV too low; no alloy or metallic compound was checked, and of magnetic compounds only two oxides, whose O vacancies were 0.3 and 0.9 eV too high."}, "notes": ["Those differ slightly, which adds to the error of any difference between the runs, and can by itself fail a check.", "It is in an antiferromagnetic supercell of 144 atoms that repeats every 12.4 Å.", "In the compound the chemical potential of Y is at most its element's, and wherever it is lower, the vacancy costs less by as much.", "Only the neutral defect was calculated, though in a crystal with a gap a charged one may cost less.", "The remaining notes are on the crystal's structure and ground state.", "A real form can lie above another if it is made at high pressure or temperature. DFT can also misrank two forms, as r²SCAN puts rutile above anatase, and hcp Co above bcc.", "r²SCAN can choose the wrong magnetic order, or give one to a crystal that really has none."], "caution": "Some of these results are doubtful; see the notes after them.", "structure": {"cell": {"a": 6.199, "b": 11.181, "c": 7.133}, "sites": [["Y", "8d", 0.2483, 0.0223, 0.1201], ["Cu", "4c", 0.4096, 0.25, 0.881], ["Cu", "4c", 0.4301, 0.25, 0.3521], ["O", "4c", 0.251, 0.25, 0.1174], ["O", "8d", 0.0683, 0.5874, 0.3568], ["O", "8d", 0.0983, 0.588, 0.8882]], "relaxed_in": "r²SCAN", "starting_structure": "a measured one from the Crystallography Open Database"}, "values": {"formation_energy_with_its_atom_put_in_its_element_eV": 12.1, "the_same_with_no_atom_moved_eV": 14.28, "element_as": "hcp Y (space group P6_3/mmc, ferromagnetic in r²SCAN, unlike the real metal; the moments lower that metal by about 40 meV per Y atom)", "change_of_net_moment_muB": 3.0}, "ground_state": {"method": "r²SCAN", "program": "dft", "energy_above_hull_meV_per_atom": 47, "magnetic_order": "antiferromagnetic"}, "notes_on_the_results": {"notes": ["A magnetic order or a slight distortion makes its Y atoms unlike, and this is the cheapest that was calculated.", "Relaxing moves the nearest atoms: 7 O by 0.19 to 0.72 Å outwards. That counts only the distance from the site, and the whole move is up to 2.08 Å. The distances that shorten by 0.4 Å or more, to under 3.6 Å, are 1 Cu–O from 4.14 to 1.89 Å, 1 Cu–Cu from 3.62 to 3.16 Å, 1 Cu–Cu from 3.78 to 3.31 Å, 1 O–Y from 4.66 to 3.51 Å and 2 O–O from 4.32 to 2.63 Å.", "The crystal's gap in r²SCAN is 0.76 eV, and the vacancy leaves 3.0 empty states in it, about 0.4 eV above the valence band. Further empty levels lie down to about 0.2 eV under the conduction band.", "Many real oxides, nitrides and halides trap a hole on one or two anions beside a cation's vacancy, and a functional without exact exchange tends to spread it. So such a vacancy's empty levels may lie much deeper in the gap, and nothing here shows that it is a shallow acceptor.", "A learned potential (PET-OMat) gave DFT its first guesses. It also pushed the atoms around this vacancy to look for other minima, and the lowest that it reached in that way led DFT to the form that counts. Such a search can miss a still lower one. Eight further starting structures for DFT had a new bond between two of the vacancy's anions. Those gave no clearly lower form. Also relaxed: another Y from a pushed guess, 0.01 eV higher (its largest move is O's 2.08 Å and its shortest new contact is Cu–O at 1.89 Å); Y from the undistorted crystal, 0.16 eV higher (its largest move is O's 0.50 Å); Y from its first guess, 0.18 eV higher (its largest move is O's 0.46 Å); another Y from its first guess, 0.18 eV higher; another Y from a starting structure with bonded anions, 2.13 eV higher; Y from a starting structure with bonded anions, 2.18 eV higher; another Y from a starting structure with bonded anions, 2.18 eV higher; another Y from a starting structure with bonded anions, 2.24 eV higher; Y from a starting structure with bonded anions, 2.26 eV higher. The calculation didn't finish for a second starting structure for another Y, which might be lower.", "The remaining notes are on the crystal's structure and ground state.", "Another structure of this formula, a measured one (COD 1539599) in space group Pna2_1, lies 16 meV per atom below the crystal.", "Without a U, the gap in r²SCAN of a compound with moments on an open d shell can be several times too narrow."]}, "run_times": {"this_property": ["Choice of a supercell: 1 s on 16 vCPUs (AMD EPYC).", "The learned potential PET-OMat, relaxations of a supercell with a vacancy (143 atoms, 2 defect positions): 3.4 min on 16 vCPUs (AMD EPYC).", "r²SCAN relaxation in a fixed cell, 14 runs (6 k-points, spin-polarised): from 4.0 min (144 atoms, 5 steps) to 13 min (143 atoms, 18 steps) on 16 vCPUs (AMD EPYC), summing to 2.0 h.", "r²SCAN single point, 11 runs (spin-polarised): from 24 s (72 atoms, 12 k-points) to 4.7 min (143 atoms, 6 k-points) on 16 vCPUs (AMD EPYC), summing to 31 min.", "r²SCAN single point, 2 runs (143 atoms, 3×3×3 k-mesh, spin-polarised): 7.4 to 10 min each on 32 vCPUs (AMD EPYC).", "r²SCAN single point, with its SCF unconverged (143 atoms, 6 k-points, spin-polarised): 48 min on 16 vCPUs (AMD EPYC).", "r²SCAN single point (143 atoms, 6 k-points, spin-polarised): 51 min on 32 vCPUs (AMD EPYC).", "r²SCAN relaxation in a fixed cell, with its SCF unconverged, 2 runs (143 atoms, 6 k-points, spin-polarised): 39 min to 2.1 h each on 16 vCPUs (AMD EPYC).", "r²SCAN relaxation in a fixed cell, out of memory (143 atoms, 6 k-points, spin-polarised): 4 s on 32 vCPUs (AMD EPYC).", "Together these used 135 vCPU-hours.", "Its runs, timed or not, include those on the perfect crystal, but not any shared ones behind its element's energy."]}}